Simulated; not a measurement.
{"formula": "CsCr(NH3)6(ClO4)2Cl2", "space_group": "R-3", "property": "relaxed structure and formation energy", "method": {"name": "r²SCAN+U+rVV10 (U = 1 eV on Cr)", "program": "dft", "known_error": "On oxides and halides with a U in our tests, it missed measured formation enthalpies by 0.03 eV per atom and volumes by 2% on average. Its competing phases and elements may have used any of our builds. Put on one zero, their energies agreed within 0.13 meV per atom in nine of ten, but about one magnetic run in fifty ended in another state."}, "notes": ["The hull is built from a list of measured and predicted phases of these elements, in the same method. Most of those were relaxed by a learned potential and then loosely by DFT, which in a few left the potential's cell as it was.", "The energies of the metals with a U, and of O₂, F₂ and Cl₂, each have a shift that is fitted to measured formation enthalpies.", "The formation energy leaves out zero-point energy, which matters with so much hydrogen, and in our tests those of compounds rich in N–H bonds lay 0.06 to 0.19 eV per atom below their measured enthalpies.", "A label such as O1 counts that element's sites, in the structure's order.", "Our list of phases has no other structure of this formula, so none was compared.", "In our tests on oxides, the gap in r²SCAN with a U missed measured ones by 0.5 eV on average, and was about as often too wide as too narrow.", "r²SCAN+U+rVV10 can choose the wrong magnetic order, or give one to a crystal that really has none."], "caution": "Some of these results are doubtful; see the notes after them.", "values": {"formation_energy_eV_per_atom": -0.615, "energy_above_hull_meV_per_atom": 406, "band_gap_eV": 4.84, "gap_is_direct": true, "least_direct_gap_eV": 4.84, "density_g_per_cm3": 2.26, "volume_Å3_per_atom": 10.78, "magnetic_order": "ferromagnetic", "kind_of_order_is_decided_in_this_method": false, "net_moment_μB_per_formula_unit": 3.0, "dimensions_of_bonding": 2, "is_polar": false, "nearest_neighbours_Å": {"N–H": 1.02, "O–Cl": 1.45, "Cr–N": 2.08, "H–Cl": 2.35, "Cs–O": 3.05}, "neighbours": {"Cs": "6 O at 3.05 Å and 2 Cl at 3.52 Å [CsO₆Cl₂ cube; 6 more Cl at 4.22 Å]", "Cr": "6 N at 2.08 Å [CrN₆ octahedron]", "O1": "1 Cl at 1.45 Å", "O2": "1 Cl at 1.45 Å and 1 Cs at 3.05 Å", "N": "3 H (2 at 1.02 and 1 at 1.03 Å) and 1 Cr at 2.08 Å", "H1 and H2": "1 N at 1.02 to 1.03 Å, facing 1 Cl at 2.35 to 2.38 Å (N–H···Cl 157 to 160°)", "H3": "1 N at 1.02 Å, facing 1 O at 2.27 Å (N–H···O 133°)", "Cl1": "6 H (3 at 2.35 and 3 at 2.38 Å) (bonded to other atoms) and 1 Cs at 3.52 Å", "Cl2": "4 O at 1.45 Å"}, "lowest_mixture_of_other_formulas": [{"formula": "H2O", "space_group": "R-3", "share_of_atoms": 0.289, "formation_energy_eV_per_atom": -1.085, "structure_is_from": "the Materials Project"}, {"formula": "Cs2CrCl5·4H2O", "space_group": "C2/c", "share_of_atoms": 0.263, "formation_energy_eV_per_atom": -1.443, "structure_is_from": "the Materials Project"}, {"formula": "CrCl3·6H2O", "space_group": "R-3c", "share_of_atoms": 0.161, "formation_energy_eV_per_atom": -1.183, "structure_is_from": "the Materials Project"}, {"formula": "N2", "share_of_atoms": 0.14}, {"formula": "NH4Cl", "space_group": "P-43m", "share_of_atoms": 0.105, "formation_energy_eV_per_atom": -0.687, "structure_is_from": "the Materials Project"}, {"formula": "Cr(OH)3", "space_group": "R-3", "share_of_atoms": 0.041, "formation_energy_eV_per_atom": -1.58, "structure_is_by_analogy": true}], "energy_above_that_mixture_meV_per_atom": 406}, "structure": {"cell": {"a": 7.237, "c": 27.103}, "sites": [["Cs", "3a", 0, 0, 0], ["Cr", "3b", 0, 0, 0.5], ["O", "6c", 0, 0, 0.3648], ["O", "18f", 0.0693, 0.2134, 0.7067], ["N", "18f", 0.0661, 0.5765, 0.1227], ["H", "18f", 0.0369, 0.3257, 0.551], ["H", "18f", 0.0707, 0.5325, 0.8597], ["H", "18f", 0.0687, 0.5134, 0.0893], ["Cl", "6c", 0, 0, 0.1297], ["Cl", "6c", 0, 0, 0.3112]], "relaxed_in": "r²SCAN+U+rVV10 (U = 1 eV on Cr)", "before_relaxation": {"source": "a measured one from the Crystallography Open Database", "space_group": "R-3", "cell": {"a": 7.294, "c": 27.311}, "sites": [["Cs", "3a", 0, 0, 0], ["Cr", "3b", 0, 0, 0.5], ["O", "6c", 0, 0, 0.3648], ["O", "18f", 0.0708, 0.2127, 0.7063], ["N", "18f", 0.0679, 0.5772, 0.1231], ["H", "18f", 0.008, 0.31, 0.5509], ["H", "18f", 0.0347, 0.5073, 0.8622], ["H", "18f", 0.0573, 0.5147, 0.0965], ["Cl", "6c", 0, 0, 0.1295], ["Cl", "6c", 0, 0, 0.3115]]}}, "measured": ["Measured at 10 K: a = 7.294 Å and c = 27.311 Å (Figgis et al., Acta Crystallographica B, 1998; COD 2003162). The relaxed volume is 2.3% smaller. In the measured cell, the relaxed fractional coordinates put every atom but H within 0.02 Å of its measured place, and every H within 0.25 Å. A measured place of H is often rough, above all where it was found with X-rays, which hardly see H and put it too near the atom that it is bonded to."], "notes_on_the_results": {"notes": ["DFT reaches this structure both by itself and after a learned potential has taken the relaxation's first steps. No distortion of lower symmetry was looked for, except any that an order of spins or orbitals brings, so the crystal may be unstable against one.", "The strongest bonds, judged by their lengths, form layers and separate CrN₆H₁₈ groups, and the shortest contact between those is O–H at 2.27 Å. Between atoms other than H it is O–N at 3.01 Å.", "The formation energy is relative to bcc Cs, Cr's fitted energy, O₂'s fitted energy, N₂ molecules, H₂ molecules and Cl₂'s fitted energy.", "The relaxed crystal is itself among the listed phases, and the Materials Project or the COD lists a sample in its space group.", "The magnetic order is undecided, since the lowest states are too close to rank with confidence. The spins lie 7.2 Å or more apart and hardly couple, so they would be paramagnetic at all but the lowest temperatures.", "Occupations of the d shells' natural orbitals, out of 1 for each spin, with U = 1 eV on Cr: Cr, majority 0.98 × 3, 0.36 × 2 and minority 0.27 × 2, 0.03 × 2, 0.02.", "The band gap is direct, at the zone-boundary point k = (0, 0.5, 1). Both edges of the gap belong to the majority spin. The conduction bands are as low at the zone-boundary point k = (0.5, 0, 0.5), to within 0.01 eV. Here k is in the reciprocal axes of the conventional cell."]}, "run_times": {"relaxation_and_ground_state": ["The learned potential PET-OMat, first guess at the structure, which DFT may not use (38 atoms): 16 s on 4 vCPUs (AMD EPYC).", "r²SCAN+U+rVV10 single point, 7 runs (spin-polarised): from 6 s (38 atoms, 32 k-points, light settings) to 14 s (76 atoms, 16 k-points, light settings) on 16 vCPUs (AMD EPYC), summing to 65 s.", "r²SCAN+U+rVV10 relaxation, 5 runs (spin-polarised): from 17 s (38 atoms, 16 k-points, 9 steps) to 63 s (76 atoms, 54 k-points, 2 steps) on 16 vCPUs (AMD EPYC), summing to 2.5 min.", "r²SCAN+U+rVV10 single point (38 atoms, 25 k-points, light settings): 49 s on 4 vCPUs (AMD EPYC).", "r²SCAN+U+rVV10 single point with band energies, 2 runs (38 atoms, 108 k-points, spin-polarised): 22 s (bands at 51 k-points) and 22 s (bands at 38 k-points) on 16 vCPUs (AMD EPYC).", "Together these used 73 vCPU-minutes."]}}